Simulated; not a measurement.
{"series": "Al adatoms on Si(111), with different endings", "what_changes": "the surface's ending", "about": "These values are gathered from the members' own records, and the series may have further members that aren't given here. A pair of members is compared in the methods that have both. The methods disagree on it if two put it in opposite orders, each by more than any stated margin, and it's otherwise too close to tell if one is within that margin. Signs are counted likewise. A percentage is null where the mean size is within the margin. Agreement between methods doesn't show that they're right.", "quantities": [{"quantity": "adsorption energy, in eV", "methods_and_checks": ["Plane-wave PAW in the DFT code. Sites and paths were searched on a learned potential that was corrected to each member's first method, and were converged in every semilocal one, while any hybrid's values are single points. An adsorption energy is from the clean slab and the free atom, and is negative where the atom binds. Against 26 measured adsorption energies of metal atoms, nearly all on metals, r²SCAN+rVV10's median error is 26% (0.53 eV; always guessing the measured median gives 15%), and it binds too strongly in 21. That misses our mark of 10%."], "members": [{"member": "Si(111), with one CH₃ on each top Si atom", "note": "Its own record lists a doubt, and the adatom is only metastable on the surface. The search's lowest site opens no bond of the surface's caps. A separate start, with the atom inside one of the surface's bonds to H, ended with one C–H bond open, 0.65 eV lower in r²SCAN+rVV10. So any barriers are those of a metastable adatom, and the barrier to that reaction wasn't calculated. Any adsorption energy in this series is that of the opened structure.", "r²SCAN+rVV10": -0.88, "rev-vdW-DF2": -0.64, "PBEsol": -0.798}, {"member": "Si(111), with one Cl on each top Si atom", "note": "Its own record lists a doubt.", "r²SCAN+rVV10": -1.554, "rev-vdW-DF2": -1.7, "PBEsol": -1.981, "HSE06+D3(BJ)": -1.643}, {"member": "Si(111), with one F on each top Si atom", "note": "Its own record lists a doubt.", "r²SCAN+rVV10": -1.55, "rev-vdW-DF2": -1.783, "PBEsol": -1.947, "HSE06+D3(BJ)": -1.644}, {"member": "Si(111), with one H on each top Si atom", "note": "Its own record lists a doubt, and the adatom is only metastable on the surface. The search's lowest site opens no bond of the surface's caps. A separate start, with the atom inside one of the surface's bonds to H, ended with one Si–H bond open, 0.54 eV lower in r²SCAN+rVV10. So any barriers are those of a metastable adatom, and the barrier to that reaction wasn't calculated. Any adsorption energy in this series is that of the opened structure.", "r²SCAN+rVV10": -1.381, "rev-vdW-DF2": -1.216}], "agreement": {"margin": 0.02, "all methods": {"on_each_member's_sign": {"agree": 4, "disagree": 0}, "on_each_pair's_order": {"agree": 5, "disagree": 1}}, "rev-vdW-DF2 against r²SCAN+rVV10": {"on_each_member's_sign": {"agree": 4, "disagree": 0}, "on_each_pair's_order": {"agree": 5, "disagree": 0, "too_close_to_tell": 1}, "mean_difference": 0.0065, "mean_absolute_difference_as_percent_of_the_mean_size": 14.6, "mean_absolute_difference_in_changes_between_members_as_percent_of_their_mean_size": 79.0}, "PBEsol against r²SCAN+rVV10": {"on_each_member's_sign": {"agree": 3, "disagree": 0}, "on_each_pair's_order": {"agree": 2, "disagree": 0, "too_close_to_tell": 1}, "mean_difference": -0.247, "mean_absolute_difference_as_percent_of_the_mean_size": 22.7, "mean_absolute_difference_in_changes_between_members_as_percent_of_their_mean_size": 75.5}, "HSE06+D3(BJ) against r²SCAN+rVV10": {"on_each_member's_sign": {"agree": 2, "disagree": 0}, "on_each_pair's_order": {"agree": 0, "disagree": 0, "too_close_to_tell": 1}, "mean_difference": -0.0915, "mean_absolute_difference_as_percent_of_the_mean_size": 5.9, "mean_absolute_difference_in_changes_between_members_as_percent_of_their_mean_size": null}}}, {"quantity": "barrier for hopping, in the easiest direction, in eV", "methods_and_checks": ["Plane-wave PAW in the DFT code. Sites and paths were searched on a learned potential that was corrected to each member's first method, and were converged in every semilocal one, while any hybrid's values are single points. A barrier for hopping is the highest saddle on the lowest route that was found from the adatom's lowest site to a copy of it, less that site's energy. On flat faces, mostly of metals, r²SCAN+rVV10's barriers have a median error of 26% against 87 measurements, which misses our mark of 20%. Only 9 of them weren't on metals."], "members": [{"member": "Si(111), with one Cl on each top Si atom", "note": "Its own record lists a doubt.", "r²SCAN+rVV10": 0.143, "rev-vdW-DF2": 0.134, "PBEsol": 0.185, "HSE06": 0.143}, {"member": "Si(111), with one F on each top Si atom", "note": "Its own record lists a doubt.", "r²SCAN+rVV10": 0.032, "rev-vdW-DF2": 0.022, "PBEsol": 0.06, "HSE06": 0.003}, {"member": "Si(111), with one H on each top Si atom", "note": "Its own record lists a doubt, and the adatom is only metastable on the surface. The search's lowest site opens no bond of the surface's caps. A separate start, with the atom inside one of the surface's bonds to H, ended with one Si–H bond open, 0.54 eV lower in r²SCAN+rVV10. So any barriers are those of a metastable adatom, and the barrier to that reaction wasn't calculated. Any adsorption energy in this series is that of the opened structure.", "r²SCAN+rVV10": 0.053, "rev-vdW-DF2": 0.077, "PBEsol": 0.134, "HSE06": 0.059}], "agreement": {"margin": 0.02, "all methods": {"on_each_member's_sign": {"agree": 2, "disagree": 0, "too_close_to_tell": 1}, "on_each_pair's_order": {"agree": 3, "disagree": 0}}, "rev-vdW-DF2 against r²SCAN+rVV10": {"on_each_member's_sign": {"agree": 3, "disagree": 0}, "on_each_pair's_order": {"agree": 3, "disagree": 0}, "mean_difference": 0.00167, "mean_absolute_difference_as_percent_of_the_mean_size": 18.9, "mean_absolute_difference_in_changes_between_members_as_percent_of_their_mean_size": 30.6}, "PBEsol against r²SCAN+rVV10": {"on_each_member's_sign": {"agree": 3, "disagree": 0}, "on_each_pair's_order": {"agree": 3, "disagree": 0}, "mean_difference": 0.0503, "mean_absolute_difference_as_percent_of_the_mean_size": 66.2, "mean_absolute_difference_in_changes_between_members_as_percent_of_their_mean_size": 47.7}, "HSE06 against r²SCAN+rVV10": {"on_each_member's_sign": {"agree": 2, "disagree": 0, "too_close_to_tell": 1}, "on_each_pair's_order": {"agree": 3, "disagree": 0}, "mean_difference": -0.00767, "mean_absolute_difference_as_percent_of_the_mean_size": 15.4, "mean_absolute_difference_in_changes_between_members_as_percent_of_their_mean_size": 31.5}}}]}